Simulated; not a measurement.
{"formula": "Li2WO3(TeO3)", "space_group": "P2_1/c", "property": "the gap's shift by zero-point motion and by warming, and its slope", "method": {"name": "the gap with temperature, starting from the crystal as relaxed in r²SCAN", "program": "VASP 6.6.1; our DFT code; the learned potential PET-OMAD; the learned potential PET-MAD", "settings": {"functional": "r2SCAN"}, "run_in": "r²SCAN", "in_general": "Second-order perturbation theory (Allen, Heine and Cardona, non-adiabatic) shifts the ground state's band edges by PBEsol's or r²SCAN's harmonic phonons, corrected for long polar waves. Thermal expansion comes from a learned potential, which relaxes the crystal itself, and its effect from the ground state's method. Anharmonicity, spin–orbit coupling and excitons are omitted. PBE's zero-point shifts mostly lie within 25% of measured ones (Miglio and others, 2020), and slopes are usually too gentle. A run that names no functional takes r²SCAN where the tool allows that for the crystal, and otherwise PBEsol. In our tests on 15 crystals, r²SCAN's zero-point shifts were 40% over measured ones at the median. PBEsol's shifts are ABINIT's or Quantum ESPRESSO 7.5's, with our own pseudopotentials. r²SCAN's are VASP's, from displaced supercells. Our scripts join the sums and work out α, the expansion, supercells' force constants and, outside ABINIT, the longest waves."}, "values": {"zero-point_shift_of_the_gap_with_r²SCAN's_phonons_in_meV": null, "shift_of_the_gap_at_300_K_from_the_static_crystal's_with_r²SCAN's_phonons_in_meV": null, "change_of_the_gap_with_temperature_near_300_K_with_r²SCAN's_phonons_in_meV/K": null, "change_of_the_gap_with_temperature_near_300_K_at_a_fixed_lattice_with_r²SCAN's_phonons_in_meV/K": null, "zero-point_shift_of_the_gap_at_a_fixed_lattice_with_r²SCAN's_phonons_in_meV": null, "shift_of_the_gap_at_300_K_at_a_fixed_lattice_with_r²SCAN's_phonons_in_meV": null, "band_gap_at_300_K_with_r²SCAN's_phonons_in_eV": null, "Fröhlich_coupling_α_of_the_more_strongly_coupled_carrier_with_r²SCAN's_phonons": null}, "structure": {"cell": {"a": 5.39, "b": 12.977, "c": 8.507, "beta": 124.83}, "sites": [["Li", "4e", 0.0423, 0.0674, 0.2391], ["Li", "4e", 0.262, 0.1449, 0.0192], ["W", "4e", 0.4756, 0.0926, 0.7567], ["Te", "4e", 0.1805, 0.7041, 0.932], ["O", "4e", 0.1582, 0.0564, 0.7629], ["O", "4e", 0.1928, 0.6924, 0.7092], ["O", "4e", 0.2214, 0.2486, 0.6917], ["O", "4e", 0.3058, 0.0211, 0.1622], ["O", "4e", 0.314, 0.0928, 0.5087], ["O", "4e", 0.3299, 0.6569, 0.4678]], "relaxed_in": "r²SCAN", "starting_structure": "a measured one from the Crystallography Open Database"}, "notes_on_the_results": {"notes": ["The gap with temperature, by the non-adiabatic theory of Allen, Heine and Cardona in VASP, with r²SCAN's electrons and harmonic phonons in the ground state's own cell: no result. In r²SCAN a phonon branch is imaginary or nearly so between the wave vectors that were calculated. Either the crystal is close to a distortion or the interpolation fails, and harmonic averages can't be trusted. A second run, in a wider supercell, could outlast the 20 hours that a run is given here."]}, "run_times": {"this_calculation": ["Our DFT code, r²SCAN single point (40 atoms, 20 k-points): 20 s on 4 vCPUs (AMD EPYC).", "Our DFT code, r²SCAN DFPT permittivity and Born charges with their ground state (40 atoms, 20 k-points, further k-points of its own for the field's response): 31 s on 16 vCPUs (AMD EPYC).", "The learned potential PET-OMAD, relaxation, and quasi-harmonic phonons in supercells (40-atom unit cell): 5.0 min on 16 vCPUs (Intel Xeon).", "The learned potential PET-MAD, relaxation, and quasi-harmonic phonons in supercells (40-atom unit cell): 6.8 min on 16 vCPUs (Intel Xeon)."]}}